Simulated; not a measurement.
{"property": "capture of carriers at a defect's level", "host": "wurtzite GaN", "formula": "GaN", "space_group": "P6_3mc", "defect": "Ca on a site of Ga next to Mn on a site of Ga", "symbol": "Ca_Ga–Mn_Ga", "level": "(+1/0)", "series": ["Capture at the levels of Ca_Ga–Mn_Ga in wurtzite GaN", "Capture at the (+1/0) level of Ca_Ga in wurtzite GaN, alone and with a neighbouring defect", "Capture at the (+1/0) level of Mn_Ga in wurtzite GaN, alone and with a neighbouring defect"], "method": "Every value is calculated by DFT, and not measured, in our plane-wave PAW DFT code. Each is under its method's name: the screened hybrid HSE06; DD-r²SCAN, which is r²SCAN with a share of 1/ε∞ = 0.184 of unscreened exact exchange; the middle-range hybrid HISS; or plain r²SCAN, whose gap is too narrow. The cell has 156 sites, on r²SCAN's lattice, with one mean-value k-point and smooth cutoffs centred on 480 eV (HSE06 and HISS) and 510 eV (DD-r²SCAN and r²SCAN). Each charge's start came from a search of many sites, shapes and spins in r²SCAN and HSE06, on an earlier build. HSE06 relaxed those starts. To find two states that a downhill path joins, one charge's structure is then given the other charge and relaxed. Each method relaxed both states at those spins, and followed each along the line through the minima, with closed shells kept unpolarised. Lower electronic states were searched for at both minima's structures, and not at the other points. The points take a looser SCF tolerance than the default, which moved a test's energy by under 0.2 meV. Where the carrier leaves its orbital on the defect, the difference of the two curves is extended as a straight line. Levels have Kumagai and Oba's correction (Phys. Rev. B 89, 195205), and count from that method's own band edges. The ions beyond the cell are added, as a second vibration that a point charge displaces, to the relaxation energies, Huang–Rhys factors, light, barriers and cross-sections. Cross-sections follow Alkauskas, Yan and Van de Walle (Phys. Rev. B 90, 075202), on each method's anharmonic curves. All take HSE06's electron–phonon coupling with the bands within 26 meV of the edge, uncorrected for the cell's charge, and a point charge's Sommerfeld factor at HSE06's harmonic mean mass. That analysis is by our own code. There is no spin–orbit coupling, dispersion term, vibrational entropy or narrowing of the gap by vibrations.", "lab_check": {"result": "This kind missed most of the marks that were set before it was compared with measurements. Only its levels passed. The figures are HSE06's, mostly for Si, Ge and GaN, and no gate oxide or silicon nitride was checked.", "levels": "Passed in HSE06 and DD-r²SCAN, and missed in the other two. 55 of 57 were found, and missed by 0.13 eV on average (10% of the gap), and by up to 0.67. DD-r²SCAN's missed by 0.13, HISS's by 0.18 and r²SCAN's by 0.28. Differences within a host missed by 0.14 eV, which is 90% of their mean size, though those over 0.2 eV had the right sign in 93% of pairs. The only three in oxides (Ga₂O₃ and ZnO) were all about 0.4 eV too shallow (34 to 71% of their depth). HSE06's gaps of GaN and AlN are 8% too narrow, and the other hybrids' 5 to 16% too wide. Oxides' gaps may be further off.", "relaxation_energies": "Missed. 20 were too large by 0.17 eV on average (53% of the measured mean), as an offset and not a factor, and the other hybrids' were larger still. In GaN about 0.07 eV of that comes from how the measured ones are defined. Changes within a host were good to 28%, and those over 0.1 eV had the right sign in 96% of pairs. Ten phonon energies were 37% too low, largely as they leave out the ions beyond the cell.", "light": "Missed. All 16 energies were too low, by 0.45 eV on average (17%; DD-r²SCAN's missed by 12% and HISS's by 11%) and by up to 1.3 in ZnO, though changes over 0.2 eV within a host all had the right sign. Ten widths in GaN were within 11% on average, but their order was unreliable.", "cross_sections": "Missed badly. 30 of 44 got a value. The 16 that release under three times their relaxation energy were off by a median factor of 10, and by up to 10⁵. The other 14 were off by a median factor of about 6,000, and by up to 10¹⁰ or more, nearly all too low, as were all 7 at attractive centres.", "barriers": "Missed. The cross-sections' own had a value for only 11, which missed by 0.02 eV on average, or as much as their size. Of the 16 classical barriers on the curves, 8 were under 0.1 eV, and the rest were 0.12 to 2.3 eV. So a high barrier or a small cross-section here doesn't show that the real capture is slow."}, "known_error": "A random sample, of 69 levels of 25 defects, was repeated in HSE06 in a cell about twice as large, at one k-point. In gaps over 2 eV the levels moved by 0.3% of the gap on average, the relaxation energies by 1.5% of their mean and the barriers by 5% of theirs. In narrower gaps those were 1.3%, 7% and 27%, the last mostly in a few cases. Cross-sections typically moved under twofold, but at worst by over 10⁵ (in Ge). By the later, fuller set of those repeats, about one in nine distances between the minima, and one in seven Huang–Rhys factors, moved by 10% or more. Searching 26 crossings in all coordinates changed their barriers by about 20% of their mean, and lowered 5 by over 0.1 eV. In a small cell, VASP's HSE06 repeated 172 sums of the two relaxation energies to 0.3% of their mean in the wider gaps, and to 0.5% in the narrower. In one more it ended in another electronic state, and was 55% higher. A barrier that rests on an extended curve is rough. Searching 61 defects again, with three times the random moves, found a lower state at 7 of their 183 stable charges (4%).", "definitions": "Q is the mass-weighted distance along the straight line from the higher charge's minimum (x = 0) to the lower's (x = 1). A charge's relaxation energy is its energy at the other's structure above its own minimum. Its phonon energy is from the cell's curvature along Q about that minimum, and its Huang–Rhys factor counts the phonons in its relaxation. A barrier on the curves is the least classical energy at which the two states meet, with the carrier at its band's edge. Tunnelling or a crossing off the line can make a real activation energy far lower, and a repulsive centre's field adds to it. Marcus's is (released − λ)²/4λ, for the mean relaxation energy λ, where the two are within twofold. A capture is inverted if it releases more than the final charge's relaxation energy. Light's energies are vertical ones, between the level and that band's edge. They're given where they lie in the gap and both charges keep the carrier on the defect, and don't show that it glows. A width is at half height, for a Gaussian. It takes one vibration along the line for all those in the cell, and so is narrower than they would give wherever soft and stiff ones both take part. A cross-section is for direct capture by many phonons alone, into one final structure, and is the coefficient over √(3kT/m), with the density-of-states mass. It leaves out capture through excited or hydrogen-like states, other vibrations, Auger capture and light, so a real one can be far larger. The carrier is taken to be in its band, though many oxides trap holes by themselves. A host's atom between the sites, with an empty site beside it, has sometimes just swung aside by about 1 Å, with its bonds whole. A small v is a vacancy.", "band_gap_eV": {"HSE06": 3.21, "DD-r²SCAN": 3.69, "HISS": 4.06, "r²SCAN": 2.36}, "level_above_valence_band_eV": {"HSE06": 0.85, "DD-r²SCAN": 1.0, "HISS": 0.84, "r²SCAN": 0.78}, "distance_between_the_minima_u½Å": {"HSE06": 1.39, "DD-r²SCAN": 1.4, "HISS": 1.4, "r²SCAN": 1.34}, "longest_move_of_an_atom_Å": {"HSE06": 0.13, "DD-r²SCAN": 0.13, "HISS": 0.13, "r²SCAN": 0.13}, "part_of_each_relaxation_energy_from_ions_beyond_the_cell_eV": 0.14, "states": [{"charge": 1, "net_spin_μB": 2, "structure_in_HSE06": "One Mn lies on a 4-fold site of Ga, with 4 N at 1.72 to 1.83 Å. One Ca lies on a 4-fold site of Ga, with 4 N at 2.21 to 2.29 Å. Those two atoms are 3.18 Å apart.", "relaxation_energy_eV": {"HSE06": 0.64, "DD-r²SCAN": 0.63, "HISS": 0.65, "r²SCAN": 0.58}, "phonon_energy_meV": {"HSE06": 50, "DD-r²SCAN": 49, "HISS": 50, "r²SCAN": 47}, "Huang_Rhys_factor": {"HSE06": 12.0, "DD-r²SCAN": 12.0, "HISS": 12.0, "r²SCAN": 11.0}}, {"charge": 0, "net_spin_μB": 3, "structure_in_HSE06": "One Mn lies on a 4-fold site of Ga, with 4 N at 1.77 to 1.93 Å. One Ca lies on a 4-fold site of Ga, with 4 N at 2.21 to 2.29 Å. Those two atoms are 3.17 Å apart.", "relaxation_energy_eV": {"HSE06": 0.75, "DD-r²SCAN": 0.76, "HISS": 0.82, "r²SCAN": 0.65}, "phonon_energy_meV": {"HSE06": 50, "DD-r²SCAN": 50, "HISS": 52, "r²SCAN": 48}, "Huang_Rhys_factor": {"HSE06": 14.0, "DD-r²SCAN": 14.0, "HISS": 15.0, "r²SCAN": 12.0}}], "electron_capture": {"reaction": "Ca_Ga–Mn_Ga(+1) + e⁻ → Ca_Ga–Mn_Ga(0)", "centre": "attractive", "energy_released_eV": {"HSE06": 2.36, "DD-r²SCAN": 2.69, "HISS": 3.21, "r²SCAN": 1.58}, "barrier_rests_on_an_extended_curve_in": "HSE06, DD-r²SCAN, HISS and r²SCAN", "Marcus's_barrier_eV": {"HSE06": 0.99, "DD-r²SCAN": 1.43, "HISS": 2.1, "r²SCAN": 0.38}, "emitted_light_eV": {"HSE06": 1.61, "DD-r²SCAN": 1.93, "HISS": 2.4, "r²SCAN": 0.93}, "its_width_at_0_K_eV": {"HSE06": 0.51, "DD-r²SCAN": 0.51, "HISS": 0.55, "r²SCAN": 0.47}, "absorbed_light_that_frees_the_carrier_eV": {"HSE06": 3.01, "DD-r²SCAN": 3.32, "HISS": 3.87, "r²SCAN": 2.16}, "doubts_on_the_cross_section": "In HSE06 the capture releases over three times its relaxation energy, where one vibration gives far too little, and other routes usually take over. The coupling along the line is very weak, as it is where symmetry forbids it, so other vibrations, or a band just past the edge, may carry the capture. An attractive centre often captures much faster through its hydrogen-like states.", "direct_multiphonon_cross_section_at_300_K_cm²": {"HSE06": 3.7e-24, "DD-r²SCAN": "under 1e-24", "HISS": "under 1e-24", "r²SCAN": 2e-20}, "in_HSE06": {"coupling_eV_per_u½Å": 0.0008, "coupling_taken_at": "Ca_Ga–Mn_Ga(0)", "Sommerfeld_factor_at_300_K": 7.4, "coefficient_at_300_K_cm³_per_s": 9.7e-17, "cross_section_cm²": {"150 K": 1.4e-24, "450 K": 1.9e-23}, "its_activation_energy_near_300_K_eV": 0.08}}, "hole_capture": {"reaction": "Ca_Ga–Mn_Ga(0) + h⁺ → Ca_Ga–Mn_Ga(+1)", "centre": "neutral", "energy_released_eV": {"HSE06": 0.85, "DD-r²SCAN": 1.0, "HISS": 0.84, "r²SCAN": 0.78}, "barrier_rests_on_an_extended_curve_in": "r²SCAN", "barrier_on_the_curves_eV": {"HSE06": 0.02, "DD-r²SCAN": 0.08, "HISS": 0.02, "r²SCAN": 0.02}, "Marcus's_barrier_eV": {"HSE06": 0.01, "DD-r²SCAN": 0.03, "HISS": 0.0, "r²SCAN": 0.01}, "emitted_light_eV": {"HSE06": 0.21, "DD-r²SCAN": 0.37, "HISS": 0.19, "r²SCAN": 0.21}, "absorbed_light_that_frees_the_carrier_eV": {"HSE06": 1.6, "DD-r²SCAN": 1.76, "HISS": 1.66, "r²SCAN": 1.43}, "direct_multiphonon_cross_section_at_300_K_cm²": {"HSE06": 1.7e-14, "DD-r²SCAN": 6e-15, "HISS": 1.8e-14, "r²SCAN": 1.6e-14}, "its_range_among_the_hybrids_in_decades": 0.5, "in_HSE06": {"coupling_eV_per_u½Å": 0.06, "coupling_taken_at": "Ca_Ga–Mn_Ga(+1)", "Sommerfeld_factor_at_300_K": 1.0, "coefficient_at_300_K_cm³_per_s": 1.7e-07, "cross_section_cm²": {"150 K": 2.2e-14, "450 K": 1.4e-14}, "its_activation_energy_near_300_K_eV": -0.01}}, "agreement_between_methods": {"the_level_lies": {"in the gap's lower half": "HSE06, DD-r²SCAN, HISS and r²SCAN"}, "the_lower_barrier_on_the_curves_is": {"the hole's": "HSE06, DD-r²SCAN, HISS and r²SCAN"}, "the_electron's_capture_is": {"inverted": "HSE06, DD-r²SCAN, HISS and r²SCAN"}, "the_hole's_capture_is": {"inverted": "HSE06, DD-r²SCAN, HISS and r²SCAN"}, "range_of_λ_among_the_hybrids_as_percent_of_its_mean": 5}, "atoms_in_HSE06": {"orbital_that_takes_the_carrier": "By Löwdin's projections at x = 0.5 and one k-point, which can make like atoms differ, it has 39% on Mn1 (mostly d), 19% on N2 (mostly p) and 18% on N3 (mostly p), and 3% on the half of the atoms that is furthest from the defect.", "bonds_and_near_distances_that_change_most_Å_from_+1_to_0": ["N2–Mn1 1.820 → 1.930", "N3–Mn1 1.821 → 1.926", "Ga3–N2 2.036 → 1.941", "N3–Ga2 2.035 → 1.941", "N4–Mn1 1.829 → 1.892", "N4–Ga1 2.076 → 2.025"], "columns": "atom | place at x = 0, in Å from the defect's middle | move to x = 1, in Å | moments at x = 0 and 1, in μB | Bader charges likewise", "nearest_atoms": ["Mn1 | 0.80 -0.46 -1.29 | 0.01 0.00 -0.01 | 2.00 2.87 | 1.68 1.64", "Ca1 | -0.80 0.46 1.29 | 0.01 -0.01 -0.01 | 0.01 0.01 | 1.47 1.47", "N1 | 1.03 -0.59 0.40 | 0.02 -0.02 0.04 | 0.00 -0.06 | -1.41 -1.48", "N2 | 0.77 -2.18 -1.88 | -0.05 -0.12 0.01 | -0.03 0.05 | -1.49 -1.64", "N3 | 2.28 0.43 -1.88 | 0.07 0.11 0.00 | -0.03 0.04 | -1.49 -1.63", "N4 | -0.73 0.42 -1.78 | -0.05 0.03 -0.02 | -0.04 -0.05 | -1.51 -1.57", "N5 | -2.65 -0.55 0.64 | 0.00 0.00 -0.01 | 0.00 0.00 | -1.73 -1.74", "N6 | -0.84 2.57 0.64 | 0.00 0.00 -0.01 | 0.00 0.00 | -1.73 -1.74", "N7 | -0.85 0.49 3.52 | 0.00 0.00 -0.01 | 0.00 0.00 | -1.74 -1.74", "Ga1 | -0.83 2.42 -1.23 | 0.01 -0.02 -0.01 | 0.01 0.01 | 1.68 1.68", "Ga2 | 2.32 2.35 -1.24 | 0.03 0.01 -0.01 | 0.01 0.02 | 1.69 1.69", "Ga3 | -0.88 -3.19 -1.23 | 0.01 -0.03 -0.01 | 0.01 0.02 | 1.69 1.69"]}, "curves_in_HSE06": {"columns": "x | Q in u½Å | the cell's energy in eV above its own minimum, of Ca_Ga–Mn_Ga(+1) | of Ca_Ga–Mn_Ga(0). Brackets mark a point that the curve leaves out, as one charge's electrons are changing their state there or before it, and a dash one that wasn't obtained.", "points": ["-1.96 | -2.72 | 2.618 | –", "-1.47 | -2.05 | 1.416 | –", "-0.99 | -1.38 | 0.617 | –", "-0.51 | -0.70 | 0.154 | (1.336)", "0.00 | 0.00 | 0.000 | 0.610", "0.25 | 0.35 | 0.035 | 0.339", "0.50 | 0.70 | 0.134 | 0.149", "0.75 | 1.04 | 0.292 | 0.037", "1.00 | 1.39 | 0.501 | 0.000", "1.49 | 2.07 | 1.013 | 0.134", "2.03 | 2.82 | (1.586) | 0.590", "2.60 | 3.62 | – | 1.390", "3.22 | 4.47 | – | 2.587"]}, "host_crystal": {"primitive_cell_Å": ["3.1839 0.0000 0.0000", "-1.5920 2.7574 0.0000", "0.0000 0.0000 5.1846"], "supercell_matrix": [[3, -1, 1], [-2, -3, 2], [1, -2, -2]], "nearest_image_Å": 12.6, "means_over_directions_in_r²SCAN": {"optical_permittivity": 5.43, "static_permittivity": 9.95, "mean_longitudinal_optical_phonon_meV": 91}, "masses_of_one_band_and_valley_in_HSE06": {"electron": {"density_of_states": 0.2, "harmonic_mean": 0.2}, "hole": {"density_of_states": 1.4, "harmonic_mean": 0.51}}}, "run_times": ["HSE06 relaxation and search for lower electronic states in our DFT code, 3 runs (156 atoms): 28 to 39 s each on one H100.", "HSE06 in our DFT code: both charges' relaxations, the points of both curves, and the searches for lower electronic states (156 atoms): 239 s on one H100.", "HSE06 relaxation of the perfect supercell, and band edges in the primitive cell, in our DFT code (156 atoms): 19 s on one H200.", "HSE06 electron–phonon couplings with the band edges in our DFT code (156 atoms): 184 s on one H100.", "DD-r²SCAN in our DFT code: both charges' relaxations, the points of both curves, and the searches for lower electronic states (156 atoms): 292 s on one H100.", "DD-r²SCAN relaxation of the perfect supercell, and band edges in the primitive cell, in our DFT code (156 atoms): 17 s on one H200.", "HISS in our DFT code: both charges' relaxations, the points of both curves, and the searches for lower electronic states (156 atoms): 281 s on one H100.", "HISS relaxation of the perfect supercell, and band edges in the primitive cell, in our DFT code (156 atoms): 28 s on one H200.", "r²SCAN in our DFT code: both charges' relaxations, the points of both curves, and the searches for lower electronic states (156 atoms): 1,167 s on 32 vCPUs (AMD EPYC 9755).", "r²SCAN relaxation of the perfect supercell, and band edges in the primitive cell, in our DFT code (156 atoms): 12 s on one H200."]}